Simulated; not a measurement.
{"formula": "LaInTeO6", "space_group": "P312", "property": "Raman spectrum", "method": {"name": "harmonic modes at Γ, from force constants, Born charges and Raman tensors by perturbation theory in r²SCAN, with Placzek's formula for a powder's areas at 532 nm and 300 K, off resonance", "program": "The DFT code, with our own scripts for the modes, their symmetries and their areas", "known_error": "In our tests on 40 insulators, half of 110 measured Raman lines were met within 1.4%, and nine in ten within 7%; the line of largest area was the one that is measured strongest in 8 of 10 crystals (whose spectra we took from memory), and no efficiency was set against a measured one."}, "notes": ["Strongest means of largest area. Widths aren't calculated, and a narrow line may stand taller.", "Only a few kinds of bond are examined in naming a mode's motion, so it may also stretch others.", "Stability away from Γ wasn't calculated.", "The values leave out spin–orbit coupling.", "The remaining notes are on the crystal's structure and ground state.", "The gap in r²SCAN is typically 20 to 30% too narrow, by our tests."], "structure": {"cell": {"a": 5.402, "c": 5.137}, "sites": [["La", "1a", 0, 0, 0], ["In", "1d", "1/3", "2/3", 0.5], ["Te", "1f", "2/3", "1/3", 0.5], ["O", "6l", 0.38, 0.0317, 0.7144]], "relaxed_in": "r²SCAN", "starting_structure": "a calculated one from the Alexandria database"}, "values": {"lines_allowed_by_symmetry": 11, "strongest_line_cm-1": 699, "strongest_line_percent_of_area": 54, "strongest_line_efficiency_1e-9_per_cm_per_sr": 220, "total_efficiency_1e-9_per_cm_per_sr": 400, "lines": [{"frequency_cm-1": 127, "symmetry": "E", "area_percent_of_strongest": 4, "kinetic_energy_and_motion": "La 70%"}, {"frequency_cm-1": 196, "symmetry": "E", "area_percent_of_strongest": 15, "kinetic_energy_and_motion": "O 75%, In 21%"}, {"frequency_cm-1": 267, "symmetry": "E", "area_percent_of_strongest": 2, "kinetic_energy_and_motion": "O 51%, In 39%"}, {"frequency_cm-1": 317, "symmetry": "E", "area_percent_of_strongest": 5, "kinetic_energy_and_motion": "O 68%, Te 28%"}, {"frequency_cm-1": 338, "symmetry": "A1", "area_percent_of_strongest": 3, "kinetic_energy_and_motion": "O 100%"}, {"frequency_cm-1": 409, "symmetry": "E", "area_percent_of_strongest": 11, "kinetic_energy_and_motion": "O 91%"}, {"frequency_cm-1": 492, "symmetry": "E", "area_percent_of_strongest": 3, "kinetic_energy_and_motion": "O 89%"}, {"frequency_cm-1": 548, "symmetry": "E", "area_percent_of_strongest": 7, "kinetic_energy_and_motion": "O 100%; stretches Te–O"}, {"frequency_cm-1": 567, "symmetry": "A1", "area_percent_of_strongest": 7, "kinetic_energy_and_motion": "O 100%"}, {"frequency_cm-1": 628, "symmetry": "E", "area_percent_of_strongest": 27, "kinetic_energy_and_motion": "O 95%; stretches Te–O"}, {"frequency_cm-1": 699, "symmetry": "A1", "area_percent_of_strongest": 100, "kinetic_energy_and_motion": "O 100%; stretches Te–O"}], "optical_modes_by_where_symmetry_allows_them": {"Raman": "3A1", "infrared": "5A2", "Raman and infrared": "8E"}, "mean_electronic_permittivity": 3.69}, "ground_state": {"method": "r²SCAN", "program": "dft", "energy_above_hull_meV_per_atom": 13, "magnetic_order": "none"}, "notes_on_the_results": {"notes": ["In the vibration at 699 cm⁻¹, with the largest move of an atom taken as 0.1 Å, the first-order changes of length include +0.10 Å for Te–O (1.93 Å long) and −0.08 Å for La–O (2.46 Å long).", "Polar modes are given at their transverse frequencies, with only the Raman area that is scattered within about 15 cm⁻¹ of those. Their longitudinal and oblique waves scatter at other frequencies, up to 706 cm⁻¹, and are left out of the lines, the total and the shares."]}, "run_times": {"this_property": ["r²SCAN DFPT Γ-point phonons, permittivity and Born charges with their ground state (9 atoms, 81 k-points, further k-points of its own for the field's response): 13 s on 16 vCPUs (AMD EPYC).", "r²SCAN DFPT Raman tensors and χ⁽²⁾ with their ground state (9 atoms, 3×3×3 k-mesh, 4×4×4 k-mesh for the density and further k-points of its own for the field's response): 23 s on 16 vCPUs (Intel Xeon).", "Together these used 9.6 vCPU-minutes."]}}